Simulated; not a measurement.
{"formula": "CsGaSe3", "space_group": "P2_1/c", "property": "point defect", "of": {"defect": "Cl on Se's site", "site": ["Se", "4e", 0.5025, 0.6702, 0.6908]}, "method": {"name": "DD-RSH-CAM supercell at one k-point, with the atoms held where r²SCAN+rVV10 left them after a search in PBEsol, and corrected for its size", "program": "VASP 6.6.1, with our DFT code for the band gap and the permittivities, and pydefect 0.10.1 for the correction", "known_error": "Seventeen donors' levels were 0.19 eV from measured ones on average, but the six deeper than 0.1 eV were 0.4 off and the worst 1.7."}, "notes": ["Charges from +1 to −1 were calculated, in a supercell of 60 atoms whose images lie 11.4 Å apart. There, at one mean-value k-point, away from Γ, VASP relaxed 14 defect structures with PBEsol, and then, with r²SCAN+rVV10, the best at each charge that the defect held. A relaxation stops, often at its first step in the second functional, once it is predicted to gain under 4 meV more in the first or 8 meV in the second, and that gain is counted. One that runs out of steps may have up to 50 meV left. The size correction (after Kumagai and Oba) uses a static permittivity of 6.8 to 10.6 by axis. Of three sites it is on the one that is lowest at a charge of +1, by 0.05 and 1.01 eV in PBEsol. Its other charges were started only there, and on another site its levels may differ.", "Only the nearest neighbours are listed, so longer bonds may be left out.", "The remaining notes are on the crystal's structure and ground state.", "The gap in r²SCAN+rVV10 is typically 20 to 30% too narrow, by our tests."], "structure": {"cell": {"a": 7.633, "b": 12.934, "c": 6.677, "beta": 105.87}, "sites": [["Cs", "4e", 0.2432, 0.0803, 0.2081], ["Ga", "4e", 0.321, 0.7268, 0.3588], ["Se", "4e", 0.0508, 0.6757, 0.8632], ["Se", "4e", 0.2112, 0.5747, 0.153], ["Se", "4e", 0.5025, 0.6702, 0.6908]], "relaxed_in": "r²SCAN+rVV10", "starting_structure": "a measured one from the Crystallography Open Database"}, "values": {"host_band_gap_eV": 3.54, "stable_charges": [1, -1], "transition_levels": [{"charges": "+1/-1", "above_valence_band_eV": 1.68, "below_conduction_band_eV": 1.86}]}, "ground_state": {"method": "r²SCAN+rVV10", "program": "our DFT code", "energy_above_hull_meV_per_atom": 5, "magnetic_order": "none"}, "notes_on_the_results": {"notes": ["VASP then ran DD-RSH-CAM on three of the defect's structures and on the perfect cell, with the atoms held. Those are the states that were stable in r²SCAN or might become so, and the hybrid hasn't tested any other charge. The valence-band top is the perfect cell's highest level, moved by r²SCAN's step from its k-point to the true top, and the gap of 3.5 eV is DD-RSH-CAM's by our DFT code. DD-RSH-CAM's share of exact exchange falls from 100% at short range to 22% at long range, which is the inverse of the crystal's electronic permittivity, and is half way between at 0.4 Å.", "As the Fermi level rises through the gap, the defect's charge goes from +1 to −1. (+1/−1) lies 1.68 eV above the valence-band top and 1.86 eV below the conduction-band bottom. It takes more than one electron at once (negative U), and there the charge 0 lies 0.18 eV higher.", "Counting from the valence-band top, the study from r²SCAN+rVV10's energies, in HSE06's gap of 2.7 eV, has (+1/−1) at 1.13 eV. That puts (+1/−1) 1.60 eV below HSE06's conduction-band bottom.", "At a charge of +1, it has 2 Ga at 2.39 to 2.46 Å, where Se had 2 Ga at 2.40 Å, and lies 0.3 Å off the site. At a charge of −1, it has 1 Ga at 2.26 Å, where Se had 2 Ga at 2.40 Å (of which 1 Ga is now 3.98 Å away), and lies 0.7 Å off the site, and one Se atom has moved 1.2 Å towards the defect's site."]}, "run_times": {"this_property": ["Our DFT code, r²SCAN DFPT permittivity and Born charges with their ground state (20 atoms, 32 k-points, further k-points of its own for the field's response): 17 min on 4 vCPUs (AMD EPYC 7R43).", "Our DFT code, RPA@r²SCAN dielectric matrix at one q-point with its ground state (20 atoms, 2 k-points, 2,645 empty bands, 100 eV screening cutoff): 4.7 min on 16 vCPUs (Intel Xeon).", "Our DFT code, DD-RSH-CAM single point (20 atoms, 18 k-points): 3.5 min on 32 vCPUs (Intel Xeon).", "Our DFT code, DD-RSH-CAM's screened stand-in single point with band energies (20 atoms, 18 k-points, bands at 3 k-points): 4.8 min on 32 vCPUs (Intel Xeon).", "Our DFT code, r²SCAN single point (20 atoms, 20 k-points): 20 s on 4 vCPUs (AMD EPYC).", "Our DFT code, r²SCAN single point (20 atoms, 60 k-points): 9 s on 16 vCPUs (AMD EPYC).", "Our DFT code, r²SCAN single point with band energies, 4 runs (20 atoms): from 15 s (20 k-points, bands at 27 k-points) to 37 s (40 k-points, bands at 4 k-points) on 16 vCPUs, summing to 91 s.", "Our DFT code, HSE06 single point with band energies (20 atoms, 18 k-points, bands at 3 k-points): 3.3 min on 32 vCPUs (Intel Xeon).", "Our DFT code, r²SCAN DFPT Γ-point phonons, permittivity and Born charges with their ground state (20 atoms, 32 k-points, further k-points of its own for the field's response): 3.2 min on 16 vCPUs (Intel Xeon).", "pydefect, finite-size charge corrections, 15 runs: 2 to 3 s each on 4 vCPUs, summing to 35 s.", "Its runs, timed or not, include those on the perfect crystal, and the semilocal search for the defect's structures."]}}